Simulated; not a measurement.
{"formula": "Tl2UO2S2", "space_group": "C2/m", "property": "refractive index and optical absorption", "method": {"name": "r²SCAN+rVV10 by independent particles, moved to HSE06's gap, without excitons, local fields, phonons or spin–orbit coupling", "program": "dft", "known_error": "In our tests on 54 crystals with direct gaps over 1.2 eV, it missed the refractive index measured below the gap by 3% on average, while Abbe numbers were about a quarter too high, and absorption near the edge was often only half the measured."}, "notes": ["The onsets share the error of HSE06's gap. In our three tests on gaps that end in an empty f level, HSE06 without spin–orbit coupling lay 0 to 1.1 eV above the measured optical gap.", "Coordinates of k are in the reciprocal axes of the conventional cell.", "The remaining notes are on the crystal's structure and ground state.", "Without spin–orbit coupling, a narrow gap in r²SCAN+rVV10 of a compound of Sb, Te, Hg or Tl can be too wide as well as too narrow.", "With spin–orbit coupling a gap in r²SCAN+rVV10 is usually too narrow, so it needn't be nearer the real one than the gap without."], "caution": "Some of these results are doubtful; see the notes after them.", "structure": {"cell": {"a": 12.053, "b": 4.08, "c": 7.61, "beta": 120.61}, "sites": [["Tl", "4i", 0.1708, 0, 0.6734], ["U", "2a", 0, 0, 0], ["O", "4i", 0.1673, 0, 0.0607], ["S", "4i", 0.4417, 0, 0.7301]], "relaxed_in": "r²SCAN+rVV10", "starting_structure": "a calculated one from the Alexandria database"}, "values": {"refractive_index_at_long_wavelengths": 2.49, "electronic_permittivity": 6.22, "refractive_index_at_589_nm": 2.79, "refractive_index_at_589_nm_by_polarisation": {"at 56° from c": 2.6, "at 26° from a": 2.82, "along b": 2.94}, "birefringence_at_long_wavelengths": 0.158, "birefringence_at_589_nm": 0.338, "abbe_number": null, "onset_of_direct_absorption_at_1_per_μm_eV": 2.22, "onset_above_band_gap_eV": 0.34, "onset_of_direct_absorption_at_10_per_μm_eV": 2.73, "direct_absorption_at_589_nm_per_μm": 0, "efficiency_of_an_ideal_solar_cell_0.5_μm_thick_by_direct_absorption_percent": 15.0}, "ground_state": {"method": "r²SCAN+rVV10", "program": "dft", "energy_above_hull_meV_per_atom": 61, "magnetic_order": "none"}, "notes_on_the_results": {"notes": ["Every transition is moved up by 1.01 eV, which makes the least direct gap 2.16 eV, as in HSE06. The band gap in HSE06 is 1.87 eV, and without phonons nothing is absorbed between the two.", "The transition across r²SCAN+rVV10's least direct gap, at the zone-boundary point k = (1, 0, 0), is forbidden or nearly so: its Kane energy 2|p|²/m is under 0.01 eV. The first transition at that point whose mean Kane energy is 1 eV or more lies 1.70 eV higher.", "Some polarisation reaches 1 per μm at 2.18 eV, and at 2.48 eV all of them do, a spread of 0.30 eV. The first polarisation lies at 21° from a and the last at 60° from a, 81° apart.", "Up to 9 eV, the mean ε₂, smoothed by 0.1 eV, has peaks of 4.0 at 3.5 eV, 8.5 at 6.2 eV and 6.9 at 7.9 eV.", "The mean index rises by 0.2201 from 656 to 486 nm, for an Abbe number of 8.2, which doesn't count, since the crystal absorbs at or near those wavelengths.", "Sunlight (AM1.5G) offers 17.7 mA/cm² above the band gap of 1.87 eV, of which a film 500 nm thick on a mirror, with no reflection at its front, absorbs 10.4 by direct transitions. With only the radiative loss of a perfect absorber with that gap, a film's efficiency would be 15.0%.", "Local fields would lower the index and the absorption most for light polarised perpendicular to its layers. In our tests on four layered semiconductors, that index less the one within the layers was 0.2 to 0.6 too high, so a large birefringence may be half the real one, and a small one many times too small or of the wrong sign. With an empty 5f shell, the real absorption can begin far under HSE06's gap. UO₃'s begins about 1 eV under it (Wei et al., Chem. Sci. 16, 6744, 2025), and uranyl salts absorb from 2.5 eV (Skrodzki et al., Sci. Rep. 8, 11629, 2018), though our HSE06 gives UO₂F₂ a gap of 5.0 eV. If p, d or f levels of Tl and uranium form a band edge, spin–orbit coupling mixes them, which can brighten a weak or forbidden transition, though not one that parity forbids, and can shrink the spread between polarisations. r²SCAN+rVV10 misplaces the f levels of uranium, so the transitions from or to them are unreliable.", "Spin–orbit coupling, which is left out, narrows the least direct gap by 0.15 eV, and may move the onsets by as much. The absorption at 589 nm could then be much stronger. A solar cell's efficiency could be far from this one."]}, "run_times": {"this_property": ["HSE06 single point with band energies (7 atoms, 108 k-points, bands at 6 k-points): 90 s on 16 vCPUs (Intel Xeon).", "r²SCAN+rVV10 single point with independent-particle optics (7 atoms, 108 k-points, 75 bands, k·p interpolation between the k-points): 42 s on 4 vCPUs (Intel Xeon).", "r²SCAN+rVV10 single point with independent-particle optics (7 atoms, 108 k-points, 1 k-point for the optics, 23 empty bands): 50 s on 4 vCPUs (Intel Xeon).", "Together these used 30 vCPU-minutes."]}}